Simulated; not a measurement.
{"formula": "CaCu3Mn4O12", "space_group": "Im-3", "property": "surface energy and band edges", "of": {"face": "(1 1 0)", "terminations": ["2 O, with O at 0.31 Å beneath it as cut", "2 O, with O at 0.92 Å beneath it as cut"]}, "method": {"name": "r²SCAN on a slab, with HSE06 for the band edges that are marked so", "program": "dft", "known_error": "Magnets with a gap are untested, and on ten faces of other crystals ionisation energies were on average 0.8 eV too low in r²SCAN and 0.4 eV off in HSE06, and up to 1.7 and 1.1 too low."}, "notes": ["The slab was started in the crystal's magnetic order, and no other was tried at the face.", "The moments are sizes, for each element's outermost atoms, however deep those lie. Each is within a sphere whose radius is about 0.4 of its atom's shortest bond, so a change in that bond at the face changes the value by that alone.", "The cut breaks 11.0 Mn–O (1.90 Å), 8.2 Ca–O (2.53 Å) and 2.7 Cu–O (1.93 Å) bonds per nm², besides 8.2 Cu–O (2.69 Å) contacts, for the two new faces together.", "The slab's two sides differ, so its energy and stress are their means, and any pair of numbers is in the order of the terminations.", "The slab's atoms weren't shaken in DFT, so any distortion that orders the orbitals at the face may have been missed. In our tests with a U on six faces whose ions have a choice of orbitals, shaking lowered two surface energies, by 12 and 23%.", "The slab is bare and stoichiometric. A learned potential (PET-OMat) chose its cut and starting positions, from which r²SCAN relaxed it, with its middle held. A reconstruction may have been missed.", "The remaining notes are on the crystal's structure and ground state.", "r²SCAN can choose the wrong magnetic order, or give one to a crystal that really has none."], "caution": "Some of these results are doubtful; see the notes after them.", "values": {"mean_surface_energy_J_per_m2": 1.41, "ionisation_energy_eV": [6.03, 6.29], "electron_affinity_eV": [5.7, 5.96], "ionisation_energy_hse06_eV": [7.27, 7.38], "electron_affinity_hse06_eV": [5.94, 6.05], "mean_tensile_surface_stress_averaged_over_directions_N_per_m": 1.2, "outer_atoms_move_out_from_slab_middle_A": [{"O": -0.04}, {"O": -0.14}], "moment_within_spheres_of_topmost_atoms_μB": [{"Cu": 0.56, "Mn": 2.25}, {"Cu": 0.57, "Mn": 2.3}], "their_moment_within_spheres_in_the_crystal_μB": [{"Cu": 0.6, "Mn": 2.42}, {"Cu": 0.6, "Mn": 2.42}]}, "structure": {"cell": {"a": 7.181}, "sites": [["Ca", "2a", 0, 0, 0], ["Cu", "6b", 0, 0.5, 0.5], ["Mn", "8c", 0.25, 0.25, 0.25], ["O", "24g", 0, 0.1816, 0.3021]], "relaxed_in": "r²SCAN", "starting_structure": "a measured one from the Crystallography Open Database", "slab": {"atoms": 80, "thickness_A": 20.3, "surface_cell": {"a": 6.22, "b": 6.22, "gamma": 109.5}}}, "ground_state": {"method": "r²SCAN", "program": "dft", "energy_above_hull_meV_per_atom": 0, "magnetic_order": "ferrimagnetic"}, "notes_on_the_results": {"notes": ["In r²SCAN+U (U = 1.7 eV on Mn) the crystal has a gap of 0.08 eV. Here it's relaxed and cut without the U, which our slabs keep only for closed shells, or for magnets with a clear gap. The slab's d or f electrons may still have settled in other orbitals than the crystal's, which isn't checked directly.", "The remaining notes are on the crystal's structure and ground state.", "Without a U, the gap in r²SCAN of a compound with moments on an open d shell can be several times too narrow."]}, "run_times": {"this_property": ["The learned potential PET-OMat, first guess at the structure, which DFT may not use (20 atoms): 8 s on 4 vCPUs (AMD EPYC).", "The learned potential PET-OMat, screening and relaxations of candidate slabs, 5 runs: from 9 s (at most 96 atoms) to 6.0 min (at most 200 atoms, 6 faces) on 16 vCPUs (AMD EPYC), summing to 11 min.", "r²SCAN single point, 20 runs (spin-polarised): from 40 s (60 atoms, 9 k-points, cell with vacuum) to 10 min (100 atoms, 64 k-points, cell with vacuum) on 16 vCPUs (AMD EPYC), summing to 89 min.", "r²SCAN single point, 3 runs (20 atoms, spin-polarised): from 62 s (175 k-points) to 96 s (240 k-points) on 4 vCPUs (AMD EPYC), summing to 3.8 min.", "r²SCAN single point, 3 runs (160 atoms, 64 k-points, spin-polarised, cell with vacuum): 19 to 21 min each on 32 vCPUs (Intel Xeon), summing to 60 min.", "r²SCAN relaxation in a fixed cell, 10 runs (spin-polarised, cell with vacuum): from 2.5 min (60 atoms, 16 k-points, 8 steps) to 9.6 min (100 atoms, 36 k-points, 5 steps) on 16 vCPUs (AMD EPYC), summing to 53 min.", "r²SCAN relaxation in a fixed cell (160 atoms, 36 k-points, spin-polarised, cell with vacuum, 6 steps): 13 min on 32 vCPUs (AMD EPYC).", "r²SCAN single point with band energies, 3 runs (spin-polarised, cell with vacuum): from 6.9 min (80 atoms, 81 k-points, bands at 13 k-points) to 14 min (160 atoms, 16 k-points, bands at 15 k-points) on 16 vCPUs (AMD EPYC), summing to 31 min.", "r²SCAN single point with band energies, 2 runs (20 atoms, bands at 1 k-point, spin-polarised): 10 s (32 k-points) and 13 s (5×5×5 k-mesh) on 4 vCPUs (AMD EPYC).", "r²SCAN single point with band energies (160 atoms, 64 k-points, bands at 15 k-points, spin-polarised, cell with vacuum): 27 min on 32 vCPUs (Intel Xeon).", "HSE06 single point with band energies (20 atoms, 32 k-points, bands at 2 k-points, spin-polarised): 41 s on 16 vCPUs (AMD EPYC).", "HSE06 single point, 2 runs (60 atoms, spin-polarised, cell with vacuum): 6.1 min (9 k-points) and 12 min (16 k-points) on 16 vCPUs (AMD EPYC).", "HSE06 single point, 2 runs (100 atoms, 9 k-points, spin-polarised, cell with vacuum): 16 min each on 32 vCPUs (AMD EPYC).", "Together these used 124 vCPU-hours.", "These runs were for 4 cuts of its faces together."]}}